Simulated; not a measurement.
{"formula": "Pd3Ag2Ga8", "space_group": "P2/m", "property": "optical response and colour of a metal", "method": {"name": "r²SCAN", "program": "dft", "known_error": "In our tests on 21 metals, its reflectance near 633 nm missed the measured one by 4 percentage points in the median, but by 19 to 28 in copper, TiN and AuAl₂, and in an earlier test by 38 in VN."}, "notes": ["The spectrum is that of independent particles, without local fields or spin–orbit coupling. The free electrons' damping isn't calculated, but taken as 0.1 eV. The transitions between bands are smeared by 0.1 eV, and their lifetimes, which would smooth peaks and dips, are left out.", "A reflectance is a flat surface's at normal incidence, and the colour is that of its mirror reflection in daylight. They and ε are means over polarisations. The film is free-standing and has that mean ε, and the sunlight is AM1.5G. The sphere is far smaller than the wavelength, and a value for a range is a mean over photon energy.", "The lowest plasmon is taken as the first energy at which ε₁ rises through zero with an ε₂ under 2, or under 5 if that zero is sharp. The strongest peak of energy loss can lie far higher. Over 8 eV ε₁ often grazes zero, so the plasmon can be many eV wide, and another zero could have counted. Its energy hasn't been tested against measurement."], "values": {"unscreened_plasma_energy_of_free_electrons_eV": 5.22, "least_unscreened_plasma_energy_over_polarisations_eV": 4.5, "polarisation_of_plasmon_and_onset": "in the direction in which the crystal conducts best", "lowest_plasmon_eV": 13.67, "interband_onset_eV": null, "reflectance_percent": {"450 nm": 66, "550 nm": 68, "633 nm": 68, "650 nm": 68}, "permittivity_at_633_nm": {"ε1": -13, "ε2": 24}, "interband_ε2": {"0.5 eV": 99, "0.75 eV": 75, "1 eV": 50, "1.25 eV": 35, "1.5 eV": 28, "2 eV": 23, "3 eV": 11, "5 eV": 5.4}, "plasmonic_quality_−ε1/ε2_at_633_nm": 0.51, "colour_CIELAB": {"L*": 86, "a*": -1, "b*": 1, "C*": 1}, "sunlight_absorbed_by_an_opaque_piece_percent": 29, "daylight_through_a_10_nm_film_percent": 18, "width_of_hyperbolic_range_eV": 0.0, "absorption_of_a_small_sphere_in_water_um2_per_um3": {"400 to 700 nm": 14, "700 to 1350 nm": 3.5}, "mean_interband_ε2_from_800_to_2500_nm": 55}, "structure": {"cell": {"a": 7.447, "b": 4.259, "c": 7.626, "beta": 112.14}, "sites": [["Pd", "1a", 0, 0, 0], ["Pd", "2n", 0.2774, 0.5, 0.2207], ["Ag", "2m", 0.1887, 0, 0.6997], ["Ga", "2m", 0.1976, 0, 0.3657], ["Ga", "2m", 0.4072, 0, 0.1123], ["Ga", "2n", 0.1109, 0.5, 0.8577], ["Ga", "2n", 0.3588, 0.5, 0.6026]], "relaxed_in": "r²SCAN", "starting_structure": "a calculated one from the Alexandria database"}, "ground_state": {"method": "r²SCAN", "program": "dft", "energy_above_hull_meV_per_atom": 80, "magnetic_order": "none"}, "notes_on_the_results": {"notes": ["The free electrons' plasma energy is 5.22 eV (5.9 along b, 5.1 at 3° from c and 4.5 nearly perpendicular to the bc plane). The plasmon is given for light polarised in the direction in which the crystal conducts best. With the transitions between bands, the lowest plasmon lies at 13.67 eV, where that polarisation's ε₁ rises through zero and ε₂, with the free electrons' part, is 0.95.", "For light polarised in the direction in which the crystal conducts best, the ε₂ of the transitions between bands is already over 1 at 0.3 eV, the lowest energy that is looked at, so no onset is given. A clear window, in which it stays under 1 just above the plasmon, is looked for only where the plasmon lies under 5 eV.", "At 633 nm, depending on the polarisation, the reflectance runs from 67 to 70%, a contrast of 3 points.", "The absorption of a small sphere of it in water has no strong, clear peak between 0.5 and 5 eV, but rises to 96 μm² per μm³ by 5 eV. The sphere's plasmon needs ε₁ near −3.5 and a small ε₂."]}, "run_times": {"this_property": ["r²SCAN single point with independent-particle optics (13 atoms, 250 k-points, 182 bands, k·p interpolation between the k-points): 81 s on 16 vCPUs (Intel Xeon)."]}}